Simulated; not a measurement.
{"formula": "Ag3Bi3TiSe8", "space_group": "R-3m", "property": "Bader charges", "method": {"name": "r²SCAN+rVV10, with Bader's analysis of the density", "program": "our DFT code", "known_error": "In our tests on over 100 crystals, our DFT code's and VASP's mean charges of an element differed by 0.01 e in the median, and by about 0.3 e at most, in perchlorates, where our DFT code's match a calculation with all the electrons."}, "notes": ["Sites are numbered by element in the order of the structure's list, and are given only where an element's atoms differ by 0.05 e or more.", "A Bader charge is not an oxidation state: in a salt it's usually smaller, and in an alloy it also counts how the atoms share the space.", "Our own script averages the atoms' charges, and gives any maximum of the density on a bond between two like atoms of a non-metal or metalloid to those atoms.", "The values leave out spin–orbit coupling.", "The remaining notes are on the crystal's structure and ground state.", "r²SCAN+rVV10 puts Cu's and Ag's filled d levels too high, so such a compound's gap is typically 0.6 to 1.1 eV too narrow, and can close.", "With spin–orbit coupling a gap in r²SCAN+rVV10 is usually too narrow, so it needn't be nearer the real one than the gap without."], "structure": {"cell": {"a": 8.149, "c": 19.68}, "sites": [["Ag", "9d", 0.5, 0, 0.5], ["Bi", "9e", 0.5, 0, 0], ["Ti", "3a", 0, 0, 0], ["Se", "6c", 0, 0, 0.2435], ["Se", "18h", 0.15, 0.85, 0.0784]], "relaxed_in": "r²SCAN+rVV10", "starting_structure": "a calculated one from the Alexandria database"}, "values": {"mean_charges_e": {"Ag": 0.42, "Bi": 1.11, "Ti": 1.76, "Se": -0.79}, "charges_of_unlike_sites_e": {"Se1": -0.73, "Se2": -0.81}, "mean_basin_volumes_Å3": {"Ag": 19.4, "Bi": 23.7, "Ti": 10.2, "Se": 29.4}}, "ground_state": {"method": "r²SCAN+rVV10", "program": "our DFT code", "energy_above_hull_meV_per_atom": 38, "magnetic_order": "none"}, "run_times": {"this_property": ["Our DFT code, r²SCAN+rVV10 single point with Bader charges (15 atoms, 5×5×5 k-mesh): 52 s on 4 vCPUs (AMD EPYC)."]}}